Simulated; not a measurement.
{"material": "P6₄22 TaSi₂(0001) on P6₃/mmc Nb₄AlC₃(0001)", "family": "joints between two conductors", "design": {"substrate": "Nb4AlC3", "film": "TaSi2", "fit": 1}, "method": "One abrupt interface between two stoichiometric slabs in vacuum, at 0 K, with the film strained to the substrate. Indices are on the axes of each space group's standard setting. Each crystal was relaxed beforehand in r²SCAN+rVV10 in VASP. The learned potential PET-MAD ranked its faces and endings, and with D3 chose the arrangement, and but for magnetic metals and some other magnets set the film's thinning and inner displacements and each slab's far face, which DFT holds as they are. r²SCAN+rVV10 in our DFT code (PAW, 480 eV, dipole correction) relaxed up to 6 Å on each side of the interface, and the same atoms of each slab alone, for up to three pairs of endings. The values are those of the pair with the highest work of separation less the cost of its two cuts, which is the potential's less what the bare slabs gain in DFT.", "check_against_measurements": {"summary": "The works were compared with published values for 30 pairs. The 6 pairs of solid elements, whose values rest on estimated surface energies, were 0.27 J/m² off (root mean square), but the 24 of a metal on a carbide, nitride or boride, mostly measured as liquid drops and then raised by 28% (the median by which the solid metals' calculated surface energies exceed their liquids' measured surface tensions), were 1.3 J/m² too high on average, and their differences hardly beat predicting none (1.15 against 1.26 J/m²). The work functions of 41 faces, nearly all of elements, were 0.31 eV off, and 0.11 eV too low on average. Works between other compounds, and the distance, are unchecked. About a fifth of the library was added after this comparison: most of its magnets, ordered alloys and semimetals, every crystal of over 24 atoms, and those with Pr, Nd or a noble gas.", "properties": {"work of separation": {"bar": "missed, with an error in a change of 1.18 J/m², against a bar of 0.45 and 1.44 for predicting no change", "least_change_taken_as_resolved": "1.45 J/m²"}, "contact potential": {"bar": "missed, with an error in a change of 0.41 eV, against a bar of 0.30 and 0.82 for predicting no change", "least_change_taken_as_resolved": "0.45 eV"}}}, "warnings": ["Nothing tests how far the two crystals would react in time, or whether this interface could be grown. Other faces, endings or oxygen contents can give very different values."], "substrate": {"formula": "Nb4AlC3", "space_group": "P6_3/mmc", "lattice_lengths_A": [3.135, 3.135, 24.262], "face": "(0001)", "cells_in_the_ending": 1, "outer_planes_before_relaxing": "Nb, C at 1.2 Å, Nb at 2.5 Å", "on_the_relaxed_bare_face": "each element's outermost atom lies at a depth of 0.0 Å for Nb, 1.1 Å for C and 9.8 Å for Al", "bare_work_function_eV": 4.6}, "film": {"formula": "TaSi2", "space_group": "P6_422", "lattice_lengths_A": [4.767, 4.767, 6.553], "face": "(0001)", "cells_in_the_ending": 1, "outer_planes_before_relaxing": "TaSi₂, TaSi₂ at 2.2 Å", "on_the_relaxed_bare_face": "each element's outermost atom lies at a depth of 0.0 Å for Si and 0.2 Å for Ta", "note": "The lattice lengths are the unstrained crystal's, and the bare levels the strained film's.", "bare_work_function_eV": 4.34}, "fit": "3 cells of TaSi₂(0001) on 7 of Nb₄AlC₃(0001), with [01-10] along [5-4-10], in 59.6 Å² and 110 atoms; the film is strained by +0.5% and +0.5% in the plane and +0.0% along its normal", "values": {"work_of_separation_J_per_m2": 4.83, "shortest_distance_across_A": 2.54, "contact_potential_eV": -0.26}, "standard_errors": {}, "definitions": {"work_of_separation_J_per_m2": "The energy to part the interface into two relaxed slabs, with the film still strained.", "shortest_distance_across_A": "The shortest distance between an atom of the substrate and one of the film.", "contact_potential_eV": "The film's work function less the substrate's, on the bare faces that join."}, "search": ["the learned potential PET-MAD, with D3's dispersion, relaxed 32 placings of 2 pairs of endings, and has a work of separation of 5.20 J/m² for this one", "Nb₄AlC₃ ends, before relaxing and in one cell of its face, in Nb, C at 1.2 Å, Nb at 2.5 Å", "TaSi₂ ends, before relaxing and in one cell of its face, in TaSi₂, TaSi₂ at 2.2 Å", "TaSi₂ is chiral, and the search may have laid it in either hand"], "other_endings": [], "bonding": "shortest distance across 2.54 Å (Si–Nb, the film's atom first); contacts within 1.17 times their covalent radii and 0.7 Å of both atoms' shortest: Si–Nb 21.8 per nm² at 2.54–3.08 Å, Ta–Nb 10.1 per nm² at 2.76–3.16 Å", "structure": {"cell_A": [[-1.568, 8.146, 0.0], [-6.271, -5.43, 0.0], [0.0, 0.0, 38.4]], "symbols": "Al Nb C Nb C Nb C Nb Al Nb C Nb C Nb C Nb Al Nb C Nb C Nb C Nb Al Nb C Nb C Nb C Nb Al Nb C Nb C Nb C Nb Al Nb C Nb C Nb C Nb Al Nb C Nb C Nb C Nb Ta Si Si Ta Si Si Ta Si Si Ta Si Si Ta Si Si Ta Si Si Ta Si Si Ta Si Si Ta Si Si Ta Si Si Ta Si Si Ta Si Si Ta Si Si Ta Si Si Ta Si Si Ta Si Si Ta Si Si Ta Si Si", "substrate_atoms": 56, "positions_from_the_learned_potential_A": [[-3.13, -1.81, 7.66], [-4.71, -2.71, 9.87], [-4.7, -0.91, 11.04], [-3.14, -1.81, 12.34], [-4.7, -2.7, 13.67], [-4.71, -0.87, 15.02], [-3.18, -1.79, 16.3], [-4.76, -2.7, 17.54], [-4.7, 0.9, 7.66], [-6.27, 0.0, 9.87], [-6.27, 1.81, 11.04], [-4.71, 0.91, 12.34], [-6.28, -0.0, 13.67], [-6.27, 1.78, 15.02], [-4.7, 0.94, 16.35], [-6.26, -0.06, 17.56], [-1.56, 0.9, 7.66], [-3.14, 0.0, 9.87], [-3.14, 1.81, 11.04], [-1.57, 0.91, 12.34], [-3.14, 0.0, 13.67], [-3.13, 1.82, 15.0], [-1.52, 0.92, 16.29], [-3.06, 0.03, 17.47], [-3.13, 3.62, 7.66], [-4.71, 2.72, 9.87], [-4.7, 4.53, 11.04], [-3.14, 3.62, 12.34], [-4.71, 2.71, 13.68], [-4.74, 4.53, 15.01], [-3.17, 3.61, 16.31], [-4.7, 2.72, 17.6], [-6.27, 3.62, 7.66], [-0.0, 0.0, 9.87], [-6.27, -3.62, 11.04], [-6.27, 3.62, 12.34], [-7.83, 2.71, 13.67], [-6.24, -3.64, 15.02], [-6.25, 3.6, 16.35], [-1.57, 8.06, 17.49], [-6.27, -1.81, 7.66], [-1.57, 2.72, 9.87], [-1.57, 4.53, 11.04], [-6.27, -1.81, 12.34], [-1.56, 2.7, 13.67], [-1.59, 4.52, 15.0], [-6.27, -1.8, 16.26], [-1.55, 2.76, 17.46], [-1.56, 6.33, 7.66], [-3.14, 5.43, 9.87], [-1.57, -0.91, 11.04], [-1.57, 6.34, 12.34], [-3.15, 5.43, 13.67], [-1.56, -0.9, 14.97], [-1.56, 6.29, 16.3], [-3.2, 5.46, 17.45], [-4.97, -2.27, 30.63], [-2.91, -0.41, 30.74], [-0.76, 1.31, 30.74], [-1.05, 2.71, 28.54], [-4.64, -3.65, 28.54], [-5.29, -0.89, 28.54], [-5.75, -4.53, 26.38], [-3.65, -2.78, 26.38], [-6.28, -1.76, 26.38], [-4.97, -2.26, 24.21], [-2.83, -0.41, 24.2], [-0.83, 1.32, 24.18], [-1.05, 2.71, 21.98], [-4.62, -3.62, 22.05], [-5.29, -0.9, 22.04], [-5.7, -4.43, 19.95], [-3.46, -2.8, 19.75], [-6.26, -1.83, 19.69], [-1.84, 6.78, 30.63], [-6.04, 3.21, 30.74], [-3.9, 4.93, 30.74], [-2.61, -1.82, 28.54], [-1.51, 5.4, 28.54], [-0.59, 0.02, 28.54], [-2.62, 4.52, 26.38], [-6.79, 0.84, 26.38], [-1.58, -0.85, 26.38], [-1.83, 6.78, 24.19], [-5.97, 3.23, 24.22], [-3.97, 4.96, 24.22], [-2.6, -1.8, 22.01], [-1.5, 5.43, 22.01], [-0.62, 0.03, 22.01], [-2.53, 4.4, 19.92], [-6.84, 1.07, 19.8], [-1.6, -0.94, 19.65], [-3.4, 2.26, 30.63], [-1.34, 4.12, 30.74], [-5.47, 0.4, 30.74], [-5.75, 1.8, 28.54], [-3.07, 0.88, 28.54], [-3.72, 3.64, 28.54], [-4.19, -0.01, 26.38], [-2.09, 1.74, 26.38], [-4.71, 2.77, 26.38], [-3.41, 2.25, 24.21], [-1.26, 4.1, 24.19], [-5.53, 0.38, 24.23], [-5.79, 1.79, 22.12], [-3.1, 0.86, 22.05], [-3.69, 3.67, 22.11], [-4.28, 0.0, 19.92], [-2.21, 1.69, 19.73], [-4.66, 2.71, 20.12]], "relaxed_positions_A": [[-3.13, -1.81, 7.66], [-4.71, -2.71, 9.87], [-4.7, -0.91, 11.04], [-3.14, -1.81, 12.34], [-4.7, -2.71, 13.67], [-4.7, -0.9, 15.04], [-3.17, -1.78, 16.3], [-4.74, -2.71, 17.54], [-4.7, 0.9, 7.66], [-6.27, 0.0, 9.87], [-6.27, 1.81, 11.04], [-4.71, 0.91, 12.34], [-6.28, -0.0, 13.67], [-6.27, 1.8, 15.02], [-4.7, 0.92, 16.32], [-6.25, -0.04, 17.55], [-1.56, 0.9, 7.66], [-3.14, 0.0, 9.87], [-3.14, 1.81, 11.04], [-1.57, 0.91, 12.34], [-3.14, 0.0, 13.67], [-3.13, 1.82, 15.01], [-1.53, 0.92, 16.29], [-3.07, 0.04, 17.47], [-3.13, 3.62, 7.66], [-4.71, 2.72, 9.87], [-4.7, 4.53, 11.04], [-3.14, 3.62, 12.34], [-4.71, 2.71, 13.67], [-4.71, 4.52, 15.02], [-3.15, 3.62, 16.29], [-4.7, 2.71, 17.54], [-6.27, 3.62, 7.66], [-0.0, 0.0, 9.87], [-6.27, -3.62, 11.04], [-6.27, 3.62, 12.34], [-7.83, 2.71, 13.67], [-6.26, -3.63, 15.02], [-6.26, 3.61, 16.31], [-1.55, 8.07, 17.46], [-6.27, -1.81, 7.66], [-1.57, 2.72, 9.87], [-1.57, 4.53, 11.04], [-6.27, -1.81, 12.34], [-1.57, 2.71, 13.67], [-1.57, 4.53, 15.02], [-6.26, -1.81, 16.29], [-1.56, 2.75, 17.48], [-1.56, 6.33, 7.66], [-3.14, 5.43, 9.87], [-1.57, -0.91, 11.04], [-1.57, 6.34, 12.34], [-3.14, 5.43, 13.67], [-1.57, -0.9, 14.97], [-1.56, 6.3, 16.3], [-3.18, 5.47, 17.43], [-4.99, -2.24, 30.7], [-2.92, -0.38, 30.8], [-0.78, 1.34, 30.8], [-1.06, 2.74, 28.61], [-4.66, -3.61, 28.61], [-5.31, -0.85, 28.61], [-5.77, -4.5, 26.45], [-3.67, -2.75, 26.44], [-6.3, -1.72, 26.44], [-4.99, -2.23, 24.25], [-2.86, -0.38, 24.25], [-0.84, 1.33, 24.23], [-1.06, 2.74, 22.03], [-4.62, -3.61, 22.07], [-5.32, -0.86, 22.07], [-5.75, -4.41, 19.95], [-3.55, -2.77, 19.83], [-6.28, -1.8, 19.74], [-1.85, 6.81, 30.7], [-6.06, 3.24, 30.8], [-3.92, 4.96, 30.8], [-2.63, -1.78, 28.61], [-1.52, 5.44, 28.61], [-0.61, 0.05, 28.61], [-2.63, 4.55, 26.45], [-6.81, 0.87, 26.44], [-1.59, -0.82, 26.44], [-1.85, 6.82, 24.24], [-5.99, 3.26, 24.26], [-3.98, 4.97, 24.26], [-2.63, -1.77, 22.05], [-1.49, 5.44, 22.03], [-0.64, 0.06, 22.03], [-2.59, 4.45, 19.94], [-6.85, 1.11, 19.81], [-1.61, -0.94, 19.68], [-3.42, 2.29, 30.7], [-1.36, 4.15, 30.8], [-5.48, 0.43, 30.8], [-5.77, 1.84, 28.61], [-3.09, 0.91, 28.61], [-3.74, 3.67, 28.61], [-4.2, 0.03, 26.45], [-2.1, 1.78, 26.44], [-4.73, 2.8, 26.44], [-3.42, 2.28, 24.25], [-1.29, 4.15, 24.23], [-5.55, 0.42, 24.26], [-5.78, 1.83, 22.12], [-3.08, 0.89, 22.07], [-3.74, 3.7, 22.13], [-4.28, 0.05, 19.95], [-2.22, 1.76, 19.78], [-4.66, 2.76, 20.08]], "largest_force_eV_per_A": 0.023}, "run_times": ["structure search with the learned potential PET-MAD and D3 (110 atoms): 152 s on 16 vCPUs (AMD EPYC).", "r²SCAN+rVV10 relaxation of a slab in our DFT code, 3 runs (54 to 110 atoms): 54 to 155 s each on 16 vCPUs (Intel Xeon).", "r²SCAN+rVV10 single point of a slab in our DFT code, 3 runs (54 to 110 atoms): 114 to 299 s each on 16 vCPUs (Intel Xeon)."]}